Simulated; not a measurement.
{"formula": "LiPd2Sn2", "space_group": "P-3m1", "property": "relaxed structure and formation energy", "method": {"name": "r²SCAN", "program": "dft", "known_error": "On alloys and other crystals with few anions or none in our tests, it missed measured formation enthalpies by 0.05 eV per atom and volumes by 1.5% on average. Its competing phases and elements may have used any of our builds. Put on one zero, their energies agreed within 0.13 meV per atom in nine of ten, but about one magnetic run in fifty ended in another state."}, "notes": ["A learned potential took the relaxation's first steps, and DFT finished it. No distortion of lower symmetry was looked for, except any that an order of spins or orbitals brings, so the crystal may be unstable against one.", "The values with spin–orbit coupling rest on a further run, with no atom moved. All the others leave it out.", "The hull is built from a list of measured and predicted phases of these elements, in the same method. Most of those were relaxed by a learned potential and then loosely by DFT, which in a few left the potential's cell as it was.", "In our tests the cohesive energies of 22 transition metals missed by 0.4 eV per atom on average, and a compound carries its elements' errors in proportion.", "The states at the Fermi level are averaged over about 0.1 eV.", "The formation energy is relative to bcc Li, fcc Pd (ferromagnetic in r²SCAN, unlike the real metal; the moments lower that metal by about 10 meV per Pd atom) and grey Sn.", "Our list of phases has no other structure of this formula, so none was compared.", "r²SCAN puts grey tin, the reference for Sn, about 0.1 eV per atom too far below white tin, the metal (against the real difference in Mehl et al., arXiv:2010.07168). So a metal's formation energy can be about 0.1 eV too high for each Sn atom, as our fit to measured intermetallics also finds, with a wide scatter. That changes its energy above the hull only where elemental Sn is a competing phase."], "structure": {"cell": {"a": 4.495, "c": 5.378}, "sites": [["Li", "1a", 0, 0, 0], ["Pd", "2d", "1/3", "2/3", 0.1634], ["Sn", "2d", "1/3", "2/3", 0.6661]], "relaxed_in": "r²SCAN", "before_relaxation": {"source": "a calculated one from the Open Quantum Materials Database", "space_group": "P-3m1", "cell": {"a": 4.53, "c": 5.438}, "sites": [["Li", "1a", 0, 0, 0], ["Pd", "2d", "1/3", "2/3", 0.1639], ["Sn", "2d", "1/3", "2/3", 0.6669]]}}, "values": {"formation_energy_eV_per_atom": -0.56, "energy_above_hull_meV_per_atom": 0, "cohesive_energy_eV_per_atom": 3.82, "band_gap_eV": 0.0, "states_at_fermi_level_per_eV_per_atom": 0.26, "unenhanced_sommerfeld_coefficient_mJ_per_K2_per_mol_of_atoms": 0.62, "density_g_per_cm3": 8.07, "volume_Å3_per_atom": 18.82, "magnetic_order": "none", "formation_energy_with_spin_orbit_eV_per_atom": -0.555, "band_gap_with_spin_orbit_eV": 0.0, "states_at_fermi_level_with_spin_orbit_per_eV_per_atom": 0.26, "dimensions_of_bonding": 3, "is_polar": false, "nearest_neighbours_Å": {"Pd–Sn": 2.67, "Li–Pd": 2.74}, "neighbours": {"Li": "6 Pd at 2.74 Å and 6 Sn at 3.16 Å", "Pd": "5 Sn (1 at 2.67, 1 at 2.70 and 3 at 2.75 Å) and 3 Li at 2.74 Å", "Sn": "5 Pd (1 at 2.67, 1 at 2.70 and 3 at 2.75 Å), 3 Sn at 3.15 Å and 3 Li at 3.16 Å"}, "shortest_distances_of_other_pairs_Å": {"Pd–Pd": 3.13}, "lowest_mixture_of_other_formulas": [{"formula": "PdSn", "space_group": "Pnma", "share_of_atoms": 0.533, "formation_energy_eV_per_atom": -0.503, "structure_is_from": "the Materials Project"}, {"formula": "Li3Pd2Sn2", "space_group": "R-3m", "share_of_atoms": 0.467, "formation_energy_eV_per_atom": -0.599, "structure_is_from": "Alexandria"}], "energy_above_that_mixture_meV_per_atom": -12}, "notes_on_the_results": {"notes": ["The relaxed crystal is itself among the listed phases, one from OQMD.", "No lower state came from starting with parallel spins."]}, "run_times": {"relaxation_and_ground_state": ["The learned potential PET-MAD, first guess at the structure, which DFT may not use (5 atoms): 8 s on 4 vCPUs (AMD EPYC).", "r²SCAN single point, 5 runs (5 atoms): from 4 s (5×5×5 k-mesh, spin-polarised) to 5 s (448 k-points, spin-polarised, light settings) on 4 vCPUs (AMD EPYC), summing to 23 s.", "r²SCAN relaxation (5 atoms, 525 k-points, 4 steps): 7 s on 4 vCPUs (AMD EPYC).", "r²SCAN relaxation (5 atoms, 972 k-points, 4 steps): 5 s on 16 vCPUs (AMD EPYC).", "r²SCAN single point with band energies (5 atoms, 486 k-points, bands at 231 k-points): 7 s on 4 vCPUs (AMD EPYC).", "r²SCAN single point with density of states (5 atoms, 243 k-points, 1,944-point k-mesh for the density of states): 6 s on 4 vCPUs (AMD EPYC).", "r²SCAN+SOC single point with density of states (5 atoms, 243 k-points, 1,944-point k-mesh for the density of states): 7 s on 16 vCPUs (AMD EPYC).", "Together these used 6.6 vCPU-minutes."]}}